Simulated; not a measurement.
{"formula": "Y2Zn2Ge3", "space_group": "Cmcm", "property": "Bader charges", "method": {"name": "r²SCAN, with Bader's analysis of the density", "program": "our DFT code", "known_error": "In our tests on over 100 crystals, our DFT code's and VASP's mean charges of an element differed by 0.01 e in the median, and by about 0.3 e at most, in perchlorates, where our DFT code's match a calculation with all the electrons."}, "notes": ["Sites are numbered by element in the order of the structure's list, and are given only where an element's atoms differ by 0.05 e or more.", "A Bader charge is not an oxidation state: in a salt it's usually smaller, and in an alloy it also counts how the atoms share the space.", "Our own script averages the atoms' charges, and gives any maximum of the density on a bond between two like atoms of a non-metal or metalloid to those atoms.", "Electrons between the atoms, as in an electride, count as an atom's unless the density has a maximum there."], "structure": {"cell": {"a": 4.186, "b": 20.156, "c": 6.615}, "sites": [["Y", "4c", 0, 0.035, 0.25], ["Y", "4c", 0, 0.8447, 0.25], ["Zn", "8f", 0, 0.3103, 0.5513], ["Ge", "4c", 0, 0.2206, 0.25], ["Ge", "8f", 0, 0.4312, 0.0569]], "relaxed_in": "r²SCAN", "starting_structure": "a calculated one from the Alexandria database"}, "values": {"mean_charges_e": {"Y": 1.63, "Zn": -0.03, "Ge": -1.07}, "charges_of_unlike_sites_e": {"Ge1": -0.88, "Ge2": -1.16}, "mean_basin_volumes_Å3": {"Y": 16.4, "Zn": 15.9, "Ge": 25.0}}, "ground_state": {"method": "r²SCAN", "program": "our DFT code", "energy_above_hull_meV_per_atom": 116, "magnetic_order": "none"}, "run_times": {"this_property": ["Our DFT code, r²SCAN single point with Bader charges (14 atoms, 320 k-points): 21 s on 16 vCPUs (Intel Xeon)."]}}